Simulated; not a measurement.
{"material": "amorphous Sc₀.₆La₀.₄O₁.₅ on Si", "family": "amorphous insulators on silicon, germanium and other cubic channels", "design": {"channel": "Si", "host": "Sc", "guest": "La", "share": 0.4, "nitrogen": 0}, "what": "one periodic stack of amorphous Sc₀.₆La₀.₄O₁.₅ and Si(001), with two interfaces", "formula": "La18Sc26O82Si88", "method": "A stack is periodic, with two abrupt interfaces on Si(001), and has no native oxide, interlayer, hydrogen or fixed charge. The insulator has just enough extra anions to take the electrons of the faces' cut bonds. The insulator was melted and quenched between the faces by the learned potential PET-MAD, with every mass set to 25 u, under restraints that keep the channel whole, its back bonds free of anions, the anions apart and the film unpolarised. Then r²SCAN relaxed it for up to about eight steps at one k-point, with the channel's inner planes held, and lined up the two sides by the potentials at their atoms. The insulator's edges are medians over 6 cells of the glass alone, which PET-MAD quenched and r²SCAN relaxed. They are from PBE0 with 1/ε∞ of exact exchange, in one snapshot of PET-MAD's zero-point and 300 K vibrations. The channel's edges are HSE06's at r²SCAN's lattice, with the valence edge raised as spin–orbit coupling raises r²SCAN's. The code is our DFT code, but for the channel's lattice and spin–orbit shift and the glass's ε∞, which are VASP's.", "check_against_measurements": {"summary": "This method failed its check, against internal photoemission from one group on 12 channels and photoemission from seven groups on silicon. Between channels, a change in the insulator's conduction edge over the channel's valence edge was 0.68 eV off (root mean square), where 0.5 was allowed and predicting no change gives 0.70. A change of insulator was 0.69 eV off for electrons, against 0.64, and 0.87 for holes, against 0.92. Without silica, both were about twice as far off as predicting no change. Against internal photoemission, the conduction edges of insulators other than silica lay 0.5 eV too low on silicon, on average, and 0.5 eV too high on germanium. Barriers for holes were 0.7 eV too high on average, and Al₂O₃'s and HfO₂'s on silicon 0.9 to 2.3 eV too high. Nine of the alloy channels weren't compared, SiGe among them. The channel's gap, which the barrier for electrons subtracts, is unchecked, as are the density, the permittivity and the bonds.", "properties": {}}, "caveats": ["The potential feels no long-range field, and it sets where the ions near the interface end up, and so the interface's dipole. Melting eight pairs again in r²SCAN moved their mean barriers by up to 0.7 eV, and the standard errors leave that out.", "A stack has a gap if r²SCAN gives it over 0.3 eV at its one k-point. The others are averaged in, and the mean is unsound if they are the majority.", "By our own rule, a cell is partly crystallised if its cations' strongest Bragg peak is over half a perfect crystal's. Glassy ones have 0.15 to 0.4 of it, and some lie between.", "The hybrid's gaps of these glasses can miss those of real films by about 2 eV either way. Silica's is 9.9 eV against a measured 8.9 (Afanas'ev and Stesmans, 2000)."], "against_photoemission": "This very pair wasn't compared. In the check's LaScO₃ on Si, the insulator's conduction edge over the channel's valence edge is 0.18 eV below one group's measured value, and the barrier for holes is within 0.1 eV of what follows from that group's gap of the insulator. This design may miss by another amount.", "this_stack": {"electron_barrier_ev": 1.766, "hole_barrier_ev": 2.734, "r2scan_gap_at_one_k_point_ev": 1.179}, "mean_of_all_stacks": {"electron_barrier_ev": 1.966, "hole_barrier_ev": 2.535, "percent_with_a_gap": 90.0}, "partly_crystallised": false, "strongest_bragg_peak_of_the_cations": 0.36, "mean_atom_of_the_channel_faces": {"bonds_to_insulator_anions": 2.062, "bonds_to_insulator_cations": 0.0, "bonds_along_the_face": 0.0, "share_with_under_four_bonds": 0.0}, "largest_force_left_ev_angstrom": 1.154, "quench_ps": 13.8, "structure_from_learned_potential": {"lattice_angstrom": [[10.88, 0.0, 0.0], [0.0, 10.88, 0.0], [0.0, 0.0, 31.711]], "sites_fractional": [["Si", 0.0144, 0.997, 0.4307], ["Si", 0.2419, 0.1983, 0.4358], ["Si", 0.9945, 0.4763, 0.4305], ["Si", 0.2936, 0.7892, 0.4353], ["Si", 0.4908, 0.9861, 0.4158], ["Si", 0.7748, 0.2859, 0.4318], ["Si", 0.5207, 0.4943, 0.4351], ["Si", 0.7873, 0.7741, 0.4214], ["Si", 0.1401, 0.3634, 0.3926], ["Si", 0.3702, 0.1243, 0.3811], ["Si", 0.1385, 0.8719, 0.3887], ["Si", 0.3825, 0.6231, 0.3939], ["Si", 0.6353, 0.382, 0.386], ["Si", 0.8809, 0.1301, 0.39], ["Si", 0.6319, 0.8662, 0.3799], ["Si", 0.8879, 0.6156, 0.386], ["Si", 0.0058, 0.2535, 0.3457], ["Si", 0.2466, 0.9978, 0.3412], ["Si", 0.0079, 0.7502, 0.3445], ["Si", 0.2532, 0.5005, 0.3477], ["Si", 0.5039, 0.2545, 0.3438], ["Si", 0.7548, 0.0072, 0.3432], ["Si", 0.4959, 0.742, 0.3433], ["Si", 0.7547, 0.504, 0.3422], ["Si", 0.125, 0.125, 0.3002], ["Si", 0.375, 0.375, 0.3002], ["Si", 0.125, 0.625, 0.3002], ["Si", 0.375, 0.875, 0.3002], ["Si", 0.625, 0.125, 0.3002], ["Si", 0.875, 0.375, 0.3002], ["Si", 0.625, 0.625, 0.3002], ["Si", 0.875, 0.875, 0.3002], ["Si", 0.0, 0.0, 0.2573], ["Si", 0.25, 0.25, 0.2573], ["Si", 0.0, 0.5, 0.2573], ["Si", 0.25, 0.75, 0.2573], ["Si", 0.5, 0.0, 0.2573], ["Si", 0.75, 0.25, 0.2573], ["Si", 0.5, 0.5, 0.2573], ["Si", 0.75, 0.75, 0.2573], ["Si", 0.125, 0.375, 0.2144], ["Si", 0.375, 0.125, 0.2144], ["Si", 0.125, 0.875, 0.2144], ["Si", 0.375, 0.625, 0.2144], ["Si", 0.625, 0.375, 0.2144], ["Si", 0.875, 0.125, 0.2144], ["Si", 0.625, 0.875, 0.2144], ["Si", 0.875, 0.625, 0.2144], ["Si", 0.0, 0.25, 0.1715], ["Si", 0.25, 0.0, 0.1715], ["Si", 0.0, 0.75, 0.1715], ["Si", 0.25, 0.5, 0.1715], ["Si", 0.5, 0.25, 0.1715], ["Si", 0.75, 0.0, 0.1715], ["Si", 0.5, 0.75, 0.1715], ["Si", 0.75, 0.5, 0.1715], ["Si", 0.125, 0.125, 0.1287], ["Si", 0.375, 0.375, 0.1287], ["Si", 0.125, 0.625, 0.1287], ["Si", 0.375, 0.875, 0.1287], ["Si", 0.625, 0.125, 0.1287], ["Si", 0.875, 0.375, 0.1287], ["Si", 0.625, 0.625, 0.1287], ["Si", 0.875, 0.875, 0.1287], ["Si", 0.0004, 0.0025, 0.087], ["Si", 0.253, 0.2491, 0.0842], ["Si", 0.0046, 0.5024, 0.0848], ["Si", 0.2481, 0.7503, 0.0837], ["Si", 0.5033, 0.999, 0.0843], ["Si", 0.7435, 0.253, 0.0869], ["Si", 0.4965, 0.5066, 0.0838], ["Si", 0.7486, 0.747, 0.0847], ["Si", 0.1314, 0.3784, 0.0411], ["Si", 0.3872, 0.1305, 0.0402], ["Si", 0.1263, 0.886, 0.0421], ["Si", 0.3695, 0.6272, 0.0372], ["Si", 0.6289, 0.3843, 0.0423], ["Si", 0.8679, 0.124, 0.0472], ["Si", 0.6212, 0.8671, 0.0402], ["Si", 0.884, 0.6324, 0.0413], ["Si", 0.9731, 0.2704, 0.0079], ["Si", 0.2665, 0.997, 0.9994], ["Si", 0.9874, 0.782, 0.9982], ["Si", 0.2733, 0.4744, 0.992], ["Si", 0.498, 0.2777, 0.9963], ["Si", 0.7704, 0.9773, 0.0033], ["Si", 0.4714, 0.7745, 0.9929], ["Si", 0.7781, 0.4863, 0.0004], ["O", 0.1345, 0.8566, 0.8152], ["Sc", 0.7405, 0.1234, 0.9105], ["Sc", 0.0157, 0.4371, 0.5736], ["O", 0.6778, 0.5174, 0.6465], ["La", 0.8935, 0.1456, 0.7383], ["O", 0.9015, 0.5667, 0.8261], ["O", 0.2061, 0.0527, 0.7709], ["O", 0.9384, 0.4205, 0.6293], ["O", 0.0961, 0.6059, 0.5672], ["O", 0.006, 0.1976, 0.6684], ["O", 0.4653, 0.9351, 0.798], ["O", 0.0163, 0.4646, 0.71], ["O", 0.8837, 0.8886, 0.4196], ["La", 0.6176, 0.3697, 0.7327], ["La", 0.1484, 0.8686, 0.7372], ["Sc", 0.2817, 0.9864, 0.8281], ["Sc", 0.8297, 0.2756, 0.5343], ["O", 0.7929, 0.3342, 0.694], ["Sc", 0.7179, 0.5853, 0.8114], ["Sc", 0.9096, 0.2511, 0.8432], ["O", 0.412, 0.6635, 0.8535], ["Sc", 0.9954, 0.9674, 0.8473], ["O", 0.5441, 0.0465, 0.528], ["O", 0.2325, 0.5174, 0.9451], ["O", 0.5816, 0.572, 0.4748], ["O", 0.3318, 0.013, 0.6902], ["O", 0.8936, 0.3278, 0.7862], ["La", 0.5594, 0.8047, 0.8677], ["O", 0.1267, 0.1063, 0.4412], ["O", 0.4899, 0.9555, 0.621], ["La", 0.8962, 0.635, 0.9049], ["La", 0.5655, 0.1265, 0.8093], ["La", 0.2302, 0.5472, 0.737], ["O", 0.4924, 0.725, 0.945], ["O", 0.7467, 0.7785, 0.4714], ["O", 0.2514, 0.7648, 0.4844], ["O", 0.7149, 0.2483, 0.4788], ["O", 0.864, 0.457, 0.5386], ["O", 0.0534, 0.5445, 0.471], ["Sc", 0.263, 0.5757, 0.6035], ["Sc", 0.1691, 0.6183, 0.5104], ["La", 0.5568, 0.6927, 0.6292], ["O", 0.9159, 0.0932, 0.892], ["O", 0.2441, 0.3062, 0.6993], ["O", 0.3679, 0.8976, 0.884], ["Sc", 0.4926, 0.8007, 0.7574], ["Sc", 0.8442, 0.2429, 0.6436], ["La", 0.423, 0.8824, 0.5432], ["O", 0.9192, 0.0907, 0.809], ["O", 0.0191, 0.1979, 0.9678], ["O", 0.8743, 0.8775, 0.9857], ["O", 0.3917, 0.4129, 0.8783], ["O", 0.3631, 0.8844, 0.9825], ["O", 0.8969, 0.9155, 0.5966], ["O", 0.4647, 0.3794, 0.4633], ["O", 0.7346, 0.2649, 0.589], ["Sc", 0.4136, 0.5038, 0.8253], ["Sc", 0.4749, 0.4736, 0.5221], ["O", 0.1171, 0.6103, 0.8771], ["O", 0.6899, 0.1393, 0.747], ["Sc", 0.097, 0.3609, 0.6646], ["O", 0.4721, 0.302, 0.5475], ["O", 0.3435, 0.7543, 0.6038], ["O", 0.4432, 0.4853, 0.7201], ["O", 0.6491, 0.742, 0.7884], ["Sc", 0.295, 0.1532, 0.7296], ["O", 0.5893, 0.4503, 0.8074], ["La", 0.4162, 0.0856, 0.9141], ["Sc", 0.7719, 0.7678, 0.7277], ["Sc", 0.9374, 0.8719, 0.6566], ["La", 0.0219, 0.0168, 0.5511], ["O", 0.3109, 0.1973, 0.4829], ["O", 0.7581, 0.0769, 0.6552], ["O", 0.4047, 0.892, 0.4456], ["O", 0.8852, 0.3804, 0.447], ["O", 0.7372, 0.5334, 0.9538], ["O", 0.2283, 0.5317, 0.6635], ["Sc", 0.1988, 0.4401, 0.8756], ["Sc", 0.845, 0.5195, 0.6751], ["O", 0.12, 0.8736, 0.6597], ["Sc", 0.5074, 0.2033, 0.4915], ["O", 0.5563, 0.2464, 0.9491], ["O", 0.3859, 0.1347, 0.8472], ["O", 0.9832, 0.9751, 0.4818], ["O", 0.8417, 0.7143, 0.6706], ["La", 0.2673, 0.2347, 0.5592], ["O", 0.4607, 0.1982, 0.7465], ["O", 0.7052, 0.0395, 0.9635], ["O", 0.9279, 0.7987, 0.8611], ["O", 0.3086, 0.5291, 0.5353], ["O", 0.3865, 0.375, 0.984], ["O", 0.1857, 0.3755, 0.6026], ["O", 0.0705, 0.3059, 0.8775], ["O", 0.7848, 0.5684, 0.7424], ["La", 0.7542, 0.0038, 0.4736], ["O", 0.6898, 0.6187, 0.8731], ["O", 0.4351, 0.5043, 0.618], ["O", 0.743, 0.2832, 0.8753], ["O", 0.8222, 0.0836, 0.5352], ["O", 0.6051, 0.8295, 0.7069], ["O", 0.9038, 0.9038, 0.7214], ["O", 0.0177, 0.2482, 0.5503], ["La", 0.5603, 0.0651, 0.688], ["O", 0.525, 0.2865, 0.658], ["Sc", 0.0839, 0.1489, 0.9146], ["La", 0.6898, 0.0092, 0.5886], ["La", 0.2646, 0.7295, 0.9165], ["Sc", 0.9419, 0.4948, 0.7663], ["O", 0.8774, 0.3763, 0.9903], ["La", 0.7457, 0.633, 0.5253], ["Sc", 0.3808, 0.4042, 0.6691], ["O", 0.6162, 0.7907, 0.5651], ["O", 0.2496, 0.0195, 0.5782], ["O", 0.0589, 0.6599, 0.7632], ["O", 0.6156, 0.0302, 0.8776], ["O", 0.3257, 0.7428, 0.7419], ["O", 0.0447, 0.7329, 0.9541], ["La", 0.5988, 0.4352, 0.9043], ["Sc", 0.0514, 0.6952, 0.8248], ["O", 0.2361, 0.4748, 0.8116], ["Sc", 0.5978, 0.3896, 0.6078], ["Sc", 0.293, 0.926, 0.6344], ["O", 0.228, 0.0625, 0.955], ["O", 0.5647, 0.0821, 0.4459], ["O", 0.1513, 0.035, 0.8711], ["O", 0.6069, 0.5253, 0.5612]]}, "structure_after_r2scan": {"lattice_angstrom": [[10.88, 0.0, 0.0], [0.0, 10.88, 0.0], [0.0, 0.0, 31.711]], "sites_fractional": [["Si", 0.0111, 0.9982, 0.4322], ["Si", 0.236, 0.1993, 0.4355], ["Si", 0.988, 0.4722, 0.4292], ["Si", 0.2855, 0.7824, 0.4348], ["Si", 0.4854, 0.9799, 0.4178], ["Si", 0.7685, 0.2826, 0.4306], ["Si", 0.5135, 0.4931, 0.435], ["Si", 0.7877, 0.7705, 0.4219], ["Si", 0.1375, 0.3622, 0.3923], ["Si", 0.3693, 0.1216, 0.3823], ["Si", 0.1346, 0.8728, 0.3894], ["Si", 0.3781, 0.6204, 0.3937], ["Si", 0.6305, 0.3821, 0.386], ["Si", 0.8776, 0.1283, 0.3899], ["Si", 0.6304, 0.8642, 0.3814], ["Si", 0.8856, 0.6136, 0.3852], ["Si", 0.0036, 0.2516, 0.3453], ["Si", 0.2455, 0.9964, 0.3415], ["Si", 0.0066, 0.7502, 0.3444], ["Si", 0.2508, 0.4986, 0.347], ["Si", 0.5013, 0.2524, 0.3439], ["Si", 0.7528, 0.0049, 0.3435], ["Si", 0.4947, 0.7413, 0.3436], ["Si", 0.7523, 0.5022, 0.3419], ["Si", 0.125, 0.125, 0.3002], ["Si", 0.375, 0.375, 0.3002], ["Si", 0.125, 0.625, 0.3002], ["Si", 0.375, 0.875, 0.3002], ["Si", 0.625, 0.125, 0.3002], ["Si", 0.875, 0.375, 0.3002], ["Si", 0.625, 0.625, 0.3002], ["Si", 0.875, 0.875, 0.3002], ["Si", 0.0, 0.0, 0.2573], ["Si", 0.25, 0.25, 0.2573], ["Si", 0.0, 0.5, 0.2573], ["Si", 0.25, 0.75, 0.2573], ["Si", 0.5, 0.0, 0.2573], ["Si", 0.75, 0.25, 0.2573], ["Si", 0.5, 0.5, 0.2573], ["Si", 0.75, 0.75, 0.2573], ["Si", 0.125, 0.375, 0.2144], ["Si", 0.375, 0.125, 0.2144], ["Si", 0.125, 0.875, 0.2144], ["Si", 0.375, 0.625, 0.2144], ["Si", 0.625, 0.375, 0.2144], ["Si", 0.875, 0.125, 0.2144], ["Si", 0.625, 0.875, 0.2144], ["Si", 0.875, 0.625, 0.2144], ["Si", 0.0, 0.25, 0.1715], ["Si", 0.25, 0.0, 0.1715], ["Si", 0.0, 0.75, 0.1715], ["Si", 0.25, 0.5, 0.1715], ["Si", 0.5, 0.25, 0.1715], ["Si", 0.75, 0.0, 0.1715], ["Si", 0.5, 0.75, 0.1715], ["Si", 0.75, 0.5, 0.1715], ["Si", 0.125, 0.125, 0.1287], ["Si", 0.375, 0.375, 0.1287], ["Si", 0.125, 0.625, 0.1287], ["Si", 0.375, 0.875, 0.1287], ["Si", 0.625, 0.125, 0.1287], ["Si", 0.875, 0.375, 0.1287], ["Si", 0.625, 0.625, 0.1287], ["Si", 0.875, 0.875, 0.1287], ["Si", 0.9994, 0.0023, 0.0874], ["Si", 0.2507, 0.2508, 0.0848], ["Si", 0.0007, 0.5053, 0.0854], ["Si", 0.2485, 0.7485, 0.0847], ["Si", 0.4994, 0.0011, 0.0843], ["Si", 0.7452, 0.2509, 0.0868], ["Si", 0.4984, 0.5032, 0.0843], ["Si", 0.7451, 0.7487, 0.0851], ["Si", 0.1299, 0.3831, 0.0433], ["Si", 0.3765, 0.1278, 0.0397], ["Si", 0.1186, 0.876, 0.0437], ["Si", 0.3724, 0.6262, 0.0393], ["Si", 0.6234, 0.3751, 0.0421], ["Si", 0.872, 0.1258, 0.0466], ["Si", 0.617, 0.8688, 0.0409], ["Si", 0.8716, 0.6269, 0.0416], ["Si", 0.9781, 0.2749, 0.0082], ["Si", 0.2543, 0.9873, 0.0015], ["Si", 0.9721, 0.7781, 0.0003], ["Si", 0.2721, 0.4789, 0.9955], ["Si", 0.4865, 0.2733, 0.9959], ["Si", 0.7653, 0.9818, 0.0054], ["Si", 0.469, 0.7715, 0.9937], ["Si", 0.7692, 0.4769, 0.0001], ["O", 0.1043, 0.857, 0.8158], ["Sc", 0.7147, 0.1233, 0.9114], ["Sc", 0.9888, 0.432, 0.5737], ["O", 0.646, 0.5127, 0.649], ["La", 0.8647, 0.1404, 0.739], ["O", 0.8782, 0.5598, 0.8278], ["O", 0.183, 0.0554, 0.7733], ["O", 0.91, 0.4183, 0.6298], ["O", 0.0721, 0.6009, 0.5666], ["O", 0.9767, 0.194, 0.6696], ["O", 0.4406, 0.9327, 0.7992], ["O", 0.9887, 0.4657, 0.7098], ["O", 0.8857, 0.8838, 0.421], ["La", 0.5904, 0.3612, 0.7326], ["La", 0.122, 0.876, 0.7382], ["Sc", 0.2565, 0.9808, 0.83], ["Sc", 0.8015, 0.2712, 0.5358], ["O", 0.7678, 0.3304, 0.6954], ["Sc", 0.6943, 0.5804, 0.8116], ["Sc", 0.8856, 0.2474, 0.843], ["O", 0.4213, 0.6705, 0.8272], ["Sc", 0.9675, 0.963, 0.8493], ["O", 0.5002, 0.0573, 0.5344], ["O", 0.2254, 0.5314, 0.9505], ["O", 0.5675, 0.5736, 0.4754], ["O", 0.2981, 0.0205, 0.6901], ["O", 0.8778, 0.3215, 0.7857], ["La", 0.5403, 0.7967, 0.8693], ["O", 0.1207, 0.1082, 0.4413], ["O", 0.4667, 0.9392, 0.6279], ["La", 0.8723, 0.6241, 0.9052], ["La", 0.5399, 0.1229, 0.8122], ["La", 0.1949, 0.5571, 0.7351], ["O", 0.4888, 0.7282, 0.9449], ["O", 0.7481, 0.7731, 0.472], ["O", 0.2438, 0.7561, 0.4843], ["O", 0.7062, 0.2438, 0.4772], ["O", 0.8356, 0.4537, 0.5394], ["O", 0.0422, 0.5382, 0.4709], ["Sc", 0.2362, 0.5724, 0.6031], ["Sc", 0.1518, 0.614, 0.5106], ["La", 0.529, 0.6924, 0.627], ["O", 0.8935, 0.098, 0.894], ["O", 0.2142, 0.311, 0.7011], ["O", 0.3415, 0.8776, 0.8838], ["Sc", 0.4634, 0.7805, 0.7667], ["Sc", 0.8137, 0.2391, 0.6446], ["La", 0.3936, 0.8819, 0.5409], ["O", 0.891, 0.0847, 0.8106], ["O", 0.0435, 0.2175, 0.9682], ["O", 0.8678, 0.8816, 0.9878], ["O", 0.3683, 0.4374, 0.8731], ["O", 0.3575, 0.8791, 0.9851], ["O", 0.8697, 0.9206, 0.6008], ["O", 0.4554, 0.3789, 0.4632], ["O", 0.7051, 0.2614, 0.5904], ["Sc", 0.394, 0.4986, 0.8145], ["Sc", 0.455, 0.477, 0.5216], ["O", 0.1016, 0.6107, 0.8779], ["O", 0.6618, 0.1365, 0.7503], ["Sc", 0.068, 0.3578, 0.6648], ["O", 0.4605, 0.3089, 0.5484], ["O", 0.3165, 0.7503, 0.6012], ["O", 0.4093, 0.4851, 0.7266], ["O", 0.6496, 0.7471, 0.7906], ["Sc", 0.2664, 0.1576, 0.731], ["O", 0.5708, 0.4385, 0.8062], ["La", 0.3983, 0.0638, 0.918], ["Sc", 0.7444, 0.7653, 0.7307], ["Sc", 0.9149, 0.8594, 0.6579], ["La", 0.9973, 0.0215, 0.5556], ["O", 0.2999, 0.2012, 0.4835], ["O", 0.7171, 0.0802, 0.6578], ["O", 0.3961, 0.8853, 0.4462], ["O", 0.8792, 0.3765, 0.4453], ["O", 0.7221, 0.5179, 0.9533], ["O", 0.1982, 0.5315, 0.6626], ["Sc", 0.178, 0.4414, 0.8692], ["Sc", 0.815, 0.5163, 0.676], ["O", 0.0979, 0.8642, 0.6604], ["Sc", 0.4932, 0.2025, 0.4925], ["O", 0.5394, 0.2365, 0.9482], ["O", 0.3607, 0.1277, 0.8532], ["O", 0.9776, 0.9807, 0.4837], ["O", 0.812, 0.7083, 0.6717], ["La", 0.2601, 0.236, 0.5608], ["O", 0.4313, 0.1957, 0.7499], ["O", 0.6992, 0.0455, 0.9661], ["O", 0.9041, 0.7932, 0.8638], ["O", 0.2841, 0.5147, 0.5356], ["O", 0.3827, 0.3789, 0.983], ["O", 0.1594, 0.3693, 0.6028], ["O", 0.0496, 0.304, 0.8746], ["O", 0.7566, 0.5609, 0.7437], ["La", 0.7517, 0.0003, 0.4723], ["O", 0.6656, 0.6086, 0.8743], ["O", 0.4059, 0.5025, 0.6199], ["O", 0.7134, 0.2767, 0.8733], ["O", 0.7942, 0.0769, 0.5363], ["O", 0.5741, 0.8224, 0.7133], ["O", 0.8785, 0.9028, 0.7208], ["O", 0.9828, 0.2446, 0.5534], ["La", 0.5298, 0.0423, 0.6941], ["O", 0.4914, 0.2895, 0.6595], ["Sc", 0.0636, 0.15, 0.9134], ["La", 0.658, 0.0101, 0.5905], ["La", 0.2262, 0.7339, 0.9246], ["Sc", 0.9159, 0.4915, 0.7666], ["O", 0.8759, 0.374, 0.9901], ["La", 0.7239, 0.6344, 0.5271], ["Sc", 0.3528, 0.4075, 0.6723], ["O", 0.5908, 0.7981, 0.5636], ["O", 0.2282, 0.0184, 0.5799], ["O", 0.0232, 0.6622, 0.7638], ["O", 0.5942, 0.0189, 0.8802], ["O", 0.2939, 0.7506, 0.7425], ["O", 0.0224, 0.7288, 0.9549], ["La", 0.5706, 0.4295, 0.903], ["Sc", 0.0264, 0.6938, 0.8257], ["O", 0.2067, 0.4768, 0.8079], ["Sc", 0.5665, 0.388, 0.6091], ["Sc", 0.2692, 0.9224, 0.6354], ["O", 0.208, 0.0358, 0.9555], ["O", 0.5533, 0.0703, 0.4515], ["O", 0.1257, 0.0261, 0.8729], ["O", 0.5765, 0.5361, 0.564]]}, "definitions": "The barrier for holes is the channel's valence edge less the insulator's, and that for electrons is the insulator's conduction edge less the channel's. By our own rule, the glass's valence edge passes over one filled level for every 20 anions, which in oxides usually puts it 0.2 to 0.7 eV under the highest, and with nitrogen can put it further. Its conduction edge passes over up to as many empty levels that are spread over fewer than ten atoms.", "run_times": ["r²SCAN and HSE06 on the channel's crystal in our DFT code (8 atoms): 26 s on 16 vCPUs (Intel Xeon).", "melt, quench and vibrations of the glass with PET-MAD, 6 runs (100 atoms): 1,692 to 2,012 s each on 4 vCPUs (AMD EPYC).", "r²SCAN relaxation of the glass in our DFT code, 6 runs (100 atoms): 200 to 399 s each on 16 vCPUs (AMD EPYC, Intel Xeon).", "levels of the glass in our DFT code, once with HSE06 and twice with dielectric-dependent PBE0, 6 runs (100 atoms): 235 to 506 s each on 16 vCPUs (AMD EPYC, Intel Xeon).", "melt and quench of the insulator on the channel with PET-MAD, 10 runs (214 atoms): 553 to 5,271 s each on 16 vCPUs (AMD EPYC, Intel Xeon).", "r²SCAN relaxation of the stack in our DFT code, 10 runs (214 atoms): 145 to 315 s each on 16 vCPUs (AMD EPYC, Intel Xeon)."]}